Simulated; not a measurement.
{"title": "H₂O breaking the Si–N back bond of (*N)₃Si(OH), with a neighbouring group of the surface as the proton's relay, on β-Si₃N₄(10-10) with 4.5 NH₂ and 4.5 NH per nm²", "sort": "cleavage of a back bond", "process": "chemical etching, by neutral molecules or atoms in a vacuum, with no ions, light or solvent", "equation": "(*N)₃Si(OH) + H₂O(g) → (*N)₂Si(OH)₂ + *NH", "notation": "A star marks an atom that is bound to the rest of the solid, a dot a dangling bond, and (g) one molecule or atom in the gas.", "surface": "β-Si₃N₄(10-10) with 4.5 NH₂ and 4.5 NH per nm². On the reacting Si atom, OH took the place of NH₂.", "molecules": ["H₂O, water"], "series": [{"series": "A molecule breaks one of a surface atom's bonds (the etchant: H₂O; the surface: β-Si₃N₄(10-10) with 4.5 NH₂ and 4.5 NH per nm²; the site: 1; the bond: to *N (a back bond); the atom's end groups: (OH); the atom's bonds to the solid: 3)", "what_changes": "the proton's relay", "here": "a group of the surface"}, {"series": "A molecule breaks one of a surface atom's bonds (the etchant: H₂O; the proton's relay: a group of the surface; the atom's end groups: (OH); the atom's bonds to the solid: 3; the kind of bond: one to the solid)", "what_changes": "the surface and its site, and where an atom has unlike bonds the one that breaks", "here": "β-Si₃N₄(10-10) with 4.5 NH₂ and 4.5 NH per nm²; site 1; (*N)₃Si(OH); bond to *N (a back bond)"}, {"series": "A molecule breaks one of a surface atom's bonds (the etchant: H₂O; the proton's relay: a group of the surface; the surface: β-Si₃N₄(10-10) with 4.5 NH₂ and 4.5 NH per nm²; the site: 1; the atom's end groups at first: (OH); the kind of bond: one to the solid; the earlier steps' gas: H₂O)", "what_changes": "the number of earlier steps on that atom", "here": "0, (*N)₃Si(OH), bond to *N (a back bond)"}], "method": {"slab": "The slab was cut from the bulk crystal, with six planes of Si. Its lowest layers are held at the bulk's places, and their cut bonds are capped with H. Its top was annealed with the learned potential PET-MAD-S 1.6, and r²SCAN+rVV10 then chose among several forms. For this record DFT relaxed all but the 48 held atoms of the slab's 119 (Si₃₆N₅₃H₂₉O), in a periodic cell of 11.56 by 11.56 Å at 98° (1.32 nm²) that is 25 Å high. The cell's sides and the held atoms' places were set beforehand, with our DFT code, another plane-wave PAW code.", "dft": "Plane-wave PAW DFT in VASP 6.6.1, with a cutoff of 500 eV, the Γ point alone, Gaussian smearing of 0.01 eV and a dipole correction. Each gas is one molecule in a box, at the same cutoff. The PAW datasets are VASP's H_GW, N_GW_new, O_GW_new and Si, whose projectors are applied in real space on slabs. Structures were converged on r²SCAN+rVV10's own forces, to 0.03 eV/Å unless a doubt says otherwise, by our optimiser, in which a learned potential only chooses the next point. Each energy is then a single point from a fresh start, with its total moment held at a whole number. Where a closed shell on a slab had orbitals that polarise easily, or a narrow gap, a start with opposed moments was tried too, and a triplet if that won, if the gap was narrow or, in r²SCAN+rVV10, if one atom had filled and empty levels close together. A molecule with a small gap was tried at other total moments. Other methods began from r²SCAN+rVV10's moments, and on a slab kept an open shell's total. The lowest state is given, and that search can miss a lower one. The values in HSE06-D3(BJ), rev-vdW-DF2 and RPBE are such single points on r²SCAN+rVV10's structures, and not those methods' own minima or saddles. RPBE has no dispersion term, so can put a state that dispersion binds, as it does a large adsorbed molecule, far too high. Short launches in RPBE start each run, seed its spins, and print the charges of r²SCAN+rVV10's orbitals, which they then hold still. Their energies and forces, of which VASP can warn, aren't used. HSE06's exact exchange is on VASP's coarser grid (PRECFOCK = Fast), which by an estimate puts about 1% of such cases off by 0.02 to 0.05 eV, or over 10% of a small value.", "search": "Paths were searched with the potential PET-MAD (PET-MAD-S 1.6, learned from r²SCAN without spin), with D3(BJ) added. From 10 choices of reacting atoms it relaxed 200 poses with the bonds half made, tried to climb from 32 of them to saddles, and drove the bonds from 16 other starts, and found 19 paths, repeats included. 4 of the lowest paths were then tried in DFT. The record gives one that runs downhill from the gas if there is one, and otherwise the lowest, preferring those without side reactions. Each saddle has a negative curvature in DFT, and was followed down on both sides. A lower path, or another reaction altogether, may exist. Any barrier between the gas and the path's start wasn't searched for in DFT. Beside those counts, a second search from 39 new starts, with another learned potential, offered DFT no further path. The lowest product was also sought by a second search, from new starts. Paths were only sought at the bonds that have a relay nearby, but products at any of the site's like bonds.", "clusters": "A value “on a cluster” is the slab's in HSE06-D3(BJ), plus the named method's less HSE06-D3(BJ)'s on H15N5O2Si4, which is cut from each structure around the reacting atoms, with H on its 10 cut bonds. A gas is its own cluster. Those runs are PySCF's, all-electron and scalar-relativistic (X2C), with density fitting and no counterpoise correction. The functionals are in x2c-TZVPPall with added diffuse functions, and the VV10 and rVV10 terms are evaluated on densities that were converged without them. CCSD(T) is on restricted Hartree–Fock orbitals in x2c-TZVPPall, with a frozen core, and without the empty natural orbitals that MP2 and HSE06 hardly fill. MP2 adds those orbitals and the step to x2c-QZVPPall with diffuse functions, without extrapolating. Whatever the cluster leaves out, such as most of a molecule's binding by dispersion, stays the hybrid's. As a test of the cut, the change from r²SCAN+rVV10 to HSE06-D3(BJ) in the barrier differs by 0.04 eV between cluster and slab, or 1% of that value. In six steps of deposition, ωB97M-V's values on a cluster lay a mean 0.07 eV (6%) from its values on the whole slab in our DFT code, mostly binding more, and 0.19 eV (25%) for one adsorption.", "zero_point_terms": "They are harmonic, from the vibrations of 15 atoms at and around the reacting bonds, with all the others held. DFT's are from central differences of 0.03 Å, which soften the turning of an X–H, so that a free H₂'s or HF's reads up to about 200i cm⁻¹. "}, "known_errors": ["Where 17 saddles from the same search were set against experiments, mostly for small molecules on silicon and metals, r²SCAN+rVV10's energy from the gas was off by 0.38 eV on average (70% of their mean size), and too low in 16. Against seven measured activation energies of eliminations from silanes, halodisilanes and germanes in the gas, r²SCAN+rVV10 with zero-point terms was off by 0.18 eV on average (8%), and missed our mark on the changes between like reactions (0.28 eV off, or about 100% of their mean size). On those molecules ωB97M-V (7%) and CCSD(T) (5%) met our marks. The highest step of one atom's removal didn't predict the measured activation energies of eight whole etches of Si and SiO₂, and missed our mark. Three of those, all by halogens or their atoms, had a stage for which no path to a stable product was found, and the other five were off by 0.8 eV on average (about 80%). These checks, and any counts of repeated searches, are from calculations in our DFT code, another code. The quickest 26 of 28 steps that were searched afresh in both codes had the same sort of outcome, though in one a search found only a part of the path. Their r²SCAN+rVV10 barriers and other energies differed by a mean 0.018 eV (under 2%), and by at most 0.05 eV but for two reaction energies (0.13 and 0.28 eV), whose searches probably found different products. The other 2 weren't compared.", "In a random 44 steps with a whole barrier, a harder search from another seed moved that by a mean 0.04 eV (3%), and lowered no highest saddle by over 0.05 eV, but in two it found only a barrier 0.3 or 0.5 eV (5 or 48%) higher. Of eight with a partial or stray path, it lowered one by 1.05 eV (75% of those barriers' mean). Of 11 with no barrier, it gave a saddle in one. ", "Energies are electronic ones, extrapolated to no smearing, with no zero-point, thermal or entropy terms and no spin–orbit coupling. They hold for this slab and coverage, and the slab's size wasn't varied for this case."], "reacting_bonds": {"mechanism_searched": "The reacting Si atom gains OH, and the N atom from which it parts gains H. The proton goes by way of a neighbouring group of the surface, which takes it and gives up one of its own.", "site_and_mechanism": "by a relay", "bonds_to_form": ["Si79–O120", "N104–H121", "N65–H114"], "bonds_to_break": ["O120–H121", "N104–H114", "Si79–N65"]}, "outcome": "Two saddles were found on the path.", "values": [{"quantity": "barrier", "definition": "The energy of saddle 2 less that of the adsorbed complex. It's the path's largest rise from a minimum to a later saddle. The path itself starts 0.09 eV above the latter, and no barrier between those two was calculated.", "eV": {"r²SCAN+rVV10": 2.75, "CCSD(T) on a cluster": 3.01, "HSE06-D3(BJ)": 2.94, "rev-vdW-DF2": 2.59, "RPBE": 2.77, "ωB97M-V on a cluster": 2.97}, "agreement": "The slab's 3 methods with dispersion span 0.35 eV, or 13% of r²SCAN+rVV10's value.", "zero_point_term_to_add_eV": {"r²SCAN+rVV10": -0.08}}, {"quantity": "saddle's energy from the gas", "definition": "The energy of saddle 2 less that of the reactants apart. It's negative where the saddle lies below the gas's level.", "eV": {"r²SCAN+rVV10": 2.13, "CCSD(T) on a cluster": 2.43, "HSE06-D3(BJ)": 2.34, "rev-vdW-DF2": 2.0, "RPBE": 2.56, "ωB97M-V on a cluster": 2.38}, "agreement": "The slab's 3 methods with dispersion agree on the sign, and span 0.34 eV, or 16% of r²SCAN+rVV10's value. RPBE, without dispersion, has the same sign as r²SCAN+rVV10.", "zero_point_term_to_add_eV": {"r²SCAN+rVV10": 0.01}}, {"quantity": "reverse barrier", "definition": "The energy of saddle 2 less that of the path's end. It's the largest such rise on the way back from the path's end.", "eV": {"r²SCAN+rVV10": 2.43, "CCSD(T) on a cluster": 2.57, "HSE06-D3(BJ)": 2.49, "rev-vdW-DF2": 2.23, "RPBE": 2.32, "ωB97M-V on a cluster": 2.55}, "agreement": "The slab's 3 methods with dispersion span 0.26 eV, or 11% of r²SCAN+rVV10's value.", "zero_point_term_to_add_eV": {"r²SCAN+rVV10": -0.11}}, {"quantity": "adsorption energy", "definition": "The energy of the adsorbed complex less that of the reactants apart. It's negative where the gas binds, before it reacts. Only places near the reacting sites were searched.", "eV": {"r²SCAN+rVV10": -0.62, "CCSD(T) on a cluster": -0.58, "HSE06-D3(BJ)": -0.6, "rev-vdW-DF2": -0.59, "RPBE": -0.21, "ωB97M-V on a cluster": -0.59}, "agreement": "The slab's 3 methods with dispersion agree on the sign, and span 0.03 eV, or 5% of r²SCAN+rVV10's value. RPBE, without dispersion, has the same sign as r²SCAN+rVV10.", "zero_point_term_to_add_eV": {"r²SCAN+rVV10": 0.09}}, {"quantity": "reaction energy", "definition": "The energy of the path's end less that of the reactants apart. It's negative where the step releases energy. The product is the minimum in which this path ends, and may not be the lowest.", "eV": {"r²SCAN+rVV10": -0.3, "CCSD(T) on a cluster": -0.14, "HSE06-D3(BJ)": -0.16, "rev-vdW-DF2": -0.24, "RPBE": 0.24, "ωB97M-V on a cluster": -0.17}, "agreement": "The slab's 3 methods with dispersion agree on the sign, and span 0.14 eV, or 47% of r²SCAN+rVV10's value. RPBE, without dispersion, has the opposite sign to r²SCAN+rVV10.", "zero_point_term_to_add_eV": {"r²SCAN+rVV10": 0.12}}, {"quantity": "reaction energy to the lowest product found", "definition": "The same equation's energy, to the lowest product found, which another step's search on this surface had reached, and DFT relaxed again here. No path to that product was calculated. This case's series take this value. Its route or site: by a relay. In it N65 is bonded to H114, Si58 and Si59; Si79 is bonded to O118, O120, N67 and N69; N104 is bonded to H111, H121 and Si81; H114 is bonded to N65; O120 is bonded to H122 and Si79; H121 is bonded to N104.", "eV": {"r²SCAN+rVV10": -0.42, "HSE06-D3(BJ)": -0.27, "rev-vdW-DF2": -0.38, "RPBE": 0.08}, "agreement": "The slab's 3 methods with dispersion agree on the sign, and span 0.15 eV, or 36% of r²SCAN+rVV10's value. RPBE, without dispersion, has the opposite sign to r²SCAN+rVV10."}], "rate_constants": {"about": "log₁₀ of rates in s⁻¹ over one saddle at one site, by harmonic transition-state theory. Each takes its method's energies, and r²SCAN+rVV10's quantum vibrations of the atoms that the zero-point terms cover, with those under 50 cm⁻¹ raised to that. The spread is that of the methods with dispersion. It isn't the whole error, since tunnelling, other paths, anharmonic motion and the other atoms' entropy are left out. None is given where a barrier is too low for the theory, or from a molecule that the method binds by under 3kT. They haven't been checked against measurements, and aren't rates of growth or etching.", "tables": [{"of": "From the gas over saddle 2. It's for a free site and an ideal gas at 1 Torr, and holds while adsorbed molecules mostly desorb again. None is given where they would mostly fill the site.", "rates": [{"celsius": 25, "log10_per_second": {"r²SCAN+rVV10": -34.2, "CCSD(T) on a cluster": -39.2, "HSE06-D3(BJ)": -37.6, "rev-vdW-DF2": -31.9, "RPBE": -41.4, "ωB97M-V on a cluster": -38.4}, "spread_in_decades": 7.3}, {"celsius": 250, "log10_per_second": {"r²SCAN+rVV10": -18.9, "CCSD(T) on a cluster": -21.7, "HSE06-D3(BJ)": -20.8, "rev-vdW-DF2": -17.6, "RPBE": -23.0, "ωB97M-V on a cluster": -21.2}, "spread_in_decades": 4.1}, {"celsius": 600, "log10_per_second": {"r²SCAN+rVV10": -10.6, "CCSD(T) on a cluster": -12.3, "HSE06-D3(BJ)": -11.8, "rev-vdW-DF2": -9.8, "RPBE": -13.1, "ωB97M-V on a cluster": -12.0}, "spread_in_decades": 2.5}]}, {"of": "From the adsorbed complex over saddle 2. The molecule can desorb instead, so this doesn't rank gases by how readily they react.", "rates": [{"celsius": 25, "log10_per_second": {"r²SCAN+rVV10": -33.4, "CCSD(T) on a cluster": -37.8, "HSE06-D3(BJ)": -36.5, "rev-vdW-DF2": -30.7, "RPBE": -33.6, "ωB97M-V on a cluster": -37.1}, "spread_in_decades": 7.1}, {"celsius": 250, "log10_per_second": {"r²SCAN+rVV10": -14.0, "CCSD(T) on a cluster": -16.5, "HSE06-D3(BJ)": -15.8, "rev-vdW-DF2": -12.5, "RPBE": null, "ωB97M-V on a cluster": -16.2}, "spread_in_decades": 4.0}, {"celsius": 600, "log10_per_second": {"r²SCAN+rVV10": -3.8, "CCSD(T) on a cluster": -5.3, "HSE06-D3(BJ)": -4.8, "rev-vdW-DF2": -2.9, "RPBE": null, "ωB97M-V on a cluster": -5.0}, "spread_in_decades": 2.4}]}, {"of": "Backwards from the path's end over saddle 2.", "rates": [{"celsius": 25, "log10_per_second": {"r²SCAN+rVV10": -26.6, "CCSD(T) on a cluster": -29.0, "HSE06-D3(BJ)": -27.6, "rev-vdW-DF2": -23.3, "RPBE": -24.8, "ωB97M-V on a cluster": -28.5}, "spread_in_decades": 5.7}, {"celsius": 250, "log10_per_second": {"r²SCAN+rVV10": -9.5, "CCSD(T) on a cluster": -10.9, "HSE06-D3(BJ)": -10.1, "rev-vdW-DF2": -7.7, "RPBE": -8.5, "ωB97M-V on a cluster": -10.7}, "spread_in_decades": 3.2}, {"celsius": 600, "log10_per_second": {"r²SCAN+rVV10": -0.4, "CCSD(T) on a cluster": -1.3, "HSE06-D3(BJ)": -0.8, "rev-vdW-DF2": 0.7, "RPBE": 0.2, "ωB97M-V on a cluster": -1.1}, "spread_in_decades": 2.0}]}]}, "states": {"about": "All of these are r²SCAN+rVV10's, unless a key names another method. An atom's number is its place in the cell, and a bonded neighbour is any atom within about 1.3 times the sum of the covalent radii, which at a saddle can be a mere contact. Energies count from the surface before the step, with any arriving gas far away. An imaginary wavenumber is from DFT's curvature along a direction that the optimiser's model gave, so its size is roughly a lower limit. Stiff vibrations are the harmonic ones above 1300 cm⁻¹, of the atoms around the reacting bonds alone. A slab's gap and edges are those of the whole thin slab at its k-points, surface states and underside included, so they aren't the material's own. Where a molecule has no bound empty level, its LUMO is a state of its box. The dipole is the whole cell's, and is positive where its positive end is on top. Bader's charges are from VASP's smooth valence density, in basins that critic2 found, and in tests lay up to 0.23 e from those of our DFT code (about 6% of Si's, and 10% of H's). ", "in_order": [{"state": "the surface before the step", "is": "a minimum", "lengths_Å": {"N65–H114": 4.52, "N104–H114": 1.02, "Si79–N65": 1.73}, "stiff_vibrations_per_cm": [1591, 3354, 3445, 3523], "bonded_neighbours_Å": {"N65": "Si59 1.73, Si58 1.73, Si79 1.73", "Si79": "O118 1.64, N67 1.72, N69 1.73, N65 1.73", "N104": "H111 1.02, H114 1.02, Si81 1.74", "H114": "N104 1.02"}, "bader_charges_e": {"N65": -2.32, "Si79": 3.12, "N104": -1.65, "H114": 0.43}, "gap_eV": {"r²SCAN+rVV10": 4.22, "HSE06-D3(BJ)": 4.81}, "band_edges_from_the_vacuum_eV": {"r²SCAN+rVV10": {"highest_filled": -4.98, "lowest_empty": -0.76}, "HSE06-D3(BJ)": {"highest_filled": -5.63, "lowest_empty": -0.81}}, "dipole_e_Å": 0.54}, {"state": "the arriving gas", "is": "a molecule of H₂O", "lengths_Å": {"O120–H121": 0.96}, "stiff_vibrations_per_cm": [1629, 3778, 3882], "bonded_neighbours_Å": {"O120": "H121 0.96, H122 0.96", "H121": "O120 0.96"}, "bader_charges_e": {"O120": -1.25, "H121": 0.62}, "homo_lumo_gap_eV": {"r²SCAN+rVV10": 7.19, "HSE06-D3(BJ)": 7.95}}, {"state": "the adsorbed complex", "is": "a minimum off the path, the lowest that was found with the gas whole, which may lie at another site", "energy_eV": -0.62, "lengths_Å": {"O120–H121": 0.99, "H121–N75": 1.85, "O120–H102": 2.05}, "stiff_vibrations_per_cm": [1595, 1656, 3218, 3236, 3402, 3521, 3810], "bonded_neighbours_Å": {"N75": "H99 1.03, Si57 1.74, Si51 1.74", "H102": "N78 1.02", "O120": "H122 0.96, H121 0.99", "H121": "O120 0.99"}, "bader_charges_e": {"N75": -1.97, "H102": 0.49, "O120": -1.29, "H121": 0.64, "sum over the atoms from the gas": -0.03}, "gap_eV": {"r²SCAN+rVV10": 4.31, "HSE06-D3(BJ)": 4.88}, "dipole_e_Å": 0.47}, {"state": "the path's start", "is": "a minimum", "energy_eV": -0.53, "lengths_Å": {"Si79–O120": 3.48, "N104–H121": 1.8, "N65–H114": 3.6, "O120–H121": 1.0, "N104–H114": 1.02, "Si79–N65": 1.72}}, {"state": "saddle 1", "is": "a saddle", "energy_eV": 0.75, "lengths_Å": {"Si79–O120": 2.27, "N104–H121": 1.03, "N65–H114": 3.52, "O120–H121": 2.25, "N104–H114": 1.02, "Si79–N65": 1.81}, "angles_deg": {"H121–O120–Si79": 88, "N65–Si79–O120": 164, "O120–H121–N104": 130, "H114–N104–H121": 105, "N104–H114–N65": 109, "Si79–N65–H114": 56}, "imaginary_wavenumber_per_cm": 236, "stiff_vibrations_per_cm": [1340, 1606, 1630, 2985, 3140, 3321, 3392, 3802], "bonded_neighbours_Å": {"N65": "Si59 1.72, Si58 1.72, Si79 1.81", "Si79": "O118 1.67, O120 2.27, N67 1.74, N69 1.75, N65 1.81", "N104": "H114 1.02, H121 1.03, H111 1.04, Si81 1.86", "H114": "N104 1.02", "O120": "H122 0.96, Si79 2.27", "H121": "N104 1.03"}, "bader_charges_e": {"N65": -2.3, "Si79": 3.11, "N104": -1.57, "H114": 0.53, "O120": -1.36, "H121": 0.52, "sum over the atoms from the gas": -0.27}, "gap_eV": {"r²SCAN+rVV10": 4.05, "HSE06-D3(BJ)": 4.64}, "dipole_e_Å": 0.64}, {"state": "intermediate 1", "is": "a minimum", "energy_eV": 0.51, "lengths_Å": {"Si79–O120": 1.8, "N104–H121": 1.02, "N65–H114": 3.47, "O120–H121": 2.72, "N104–H114": 1.03, "Si79–N65": 1.93}}, {"state": "saddle 2", "is": "a saddle", "energy_eV": 2.13, "lengths_Å": {"Si79–O120": 1.65, "N104–H121": 1.01, "N65–H114": 1.46, "O120–H121": 3.59, "N104–H114": 1.33, "Si79–N65": 3.02}, "angles_deg": {"H121–O120–Si79": 49, "N65–Si79–O120": 173, "O120–H121–N104": 114, "H114–N104–H121": 106, "N104–H114–N65": 159, "Si79–N65–H114": 63}, "imaginary_wavenumber_per_cm": 1430, "stiff_vibrations_per_cm": [1417, 1575, 1630, 3181, 3464, 3556, 3777], "bonded_neighbours_Å": {"N65": "Si58 1.69, Si59 1.72", "Si79": "O120 1.65, O118 1.66, N67 1.73, N69 1.76", "N104": "H121 1.01, H111 1.01, H114 1.33, Si81 1.82", "H114": "N104 1.33", "O120": "H122 0.99, Si79 1.65", "H121": "N104 1.01"}, "bader_charges_e": {"N65": -2.13, "Si79": 3.13, "N104": -1.54, "H114": 0.47, "O120": -1.5, "H121": 0.48, "sum over the atoms from the gas": -0.37}, "gap_eV": {"r²SCAN+rVV10": 3.94, "HSE06-D3(BJ)": 4.46}, "dipole_e_Å": 0.79}, {"state": "the path's end", "is": "a minimum", "energy_eV": -0.3, "lengths_Å": {"Si79–O120": 1.64, "N104–H121": 1.02, "N65–H114": 1.02, "O120–H121": 3.37, "N104–H114": 3.27, "Si79–N65": 2.99}, "stiff_vibrations_per_cm": [1597, 2974, 3307, 3413, 3443, 3516], "bonded_neighbours_Å": {"N65": "H114 1.02, Si58 1.70, Si59 1.71", "Si79": "O118 1.64, O120 1.64, N67 1.74, N69 1.76", "N104": "H111 1.02, H121 1.02, Si81 1.75", "H114": "N65 1.02", "O120": "H122 0.98, Si79 1.64", "H121": "N104 1.02"}, "bader_charges_e": {"N65": -2.05, "Si79": 3.14, "N104": -1.65, "H114": 0.49, "O120": -1.49, "H121": 0.44, "sum over the atoms from the gas": -0.4}, "gap_eV": {"r²SCAN+rVV10": 4.31, "HSE06-D3(BJ)": 4.9}, "dipole_e_Å": 0.42}]}, "structures": {"about": "Positions in Å of the reacting groups and the atoms that hold them, with the vacuum along +z. The minima and saddles are r²SCAN+rVV10's. The slab is periodic in its plane, so two bonded atoms may be printed a cell apart.", "the path's start": "Si58 -1.39 8.35 11.67; Si59 0.80 6.44 11.67; N65 0.25 8.01 12.15; N67 2.95 8.85 12.33; N69 0.76 10.75 12.32; Si79 1.32 9.19 12.79; Si81 -0.85 11.11 12.84; N104 -0.81 11.05 14.58; H111 -1.69 11.40 14.96; H114 -0.63 10.12 14.93; O118 1.19 9.04 14.43; O120 1.81 11.66 15.18; H121 0.82 11.65 15.04; H122 1.95 12.06 16.05", "saddle 1": "Si58 -1.35 8.33 11.67; Si59 0.81 6.47 11.67; N65 0.28 8.05 12.11; N67 2.95 8.83 12.37; N69 0.71 10.71 12.21; Si79 1.35 9.25 12.94; Si81 -0.86 11.09 12.64; N104 -0.78 11.03 14.50; H111 -1.62 11.54 14.87; H114 -0.73 10.06 14.82; O118 0.88 8.79 14.47; O120 2.22 10.79 14.36; H121 0.11 11.45 14.79; H122 3.15 10.68 14.59", "saddle 2": "Si58 -1.40 8.32 11.62; Si59 0.77 6.55 11.74; N65 0.12 8.03 12.32; N67 3.10 8.96 12.50; N69 0.95 10.88 12.55; Si79 2.11 9.96 13.51; Si81 -0.76 10.96 12.73; N104 -0.85 9.83 14.16; H111 -1.81 9.64 14.42; H114 -0.33 8.81 13.47; O118 1.51 9.16 14.83; O120 3.09 11.03 14.31; H121 -0.27 9.94 14.98; H122 3.87 11.23 13.74", "the path's end": "Si58 -1.41 8.34 11.66; Si59 0.80 6.43 11.65; N65 0.18 7.95 12.12; N67 3.03 8.95 12.49; N69 0.88 10.87 12.51; Si79 1.97 9.90 13.50; Si81 -0.80 11.07 12.86; N104 -0.87 10.77 14.58; H111 -1.82 10.81 14.93; H114 0.35 8.11 13.12; O118 1.11 8.98 14.54; O120 2.91 10.90 14.41; H121 -0.34 11.45 15.12; H122 3.72 11.13 13.90"}, "run_times": ["relaxations with the learned potential PET-MAD and D3(BJ) (119 atoms): 103 s on 8 vCPUs (AMD EPYC).", "search for the lowest product with the learned potential PET-MAD and D3(BJ), 2 runs (122 atoms): 597 to 949 s each on 16 vCPUs (AMD EPYC, Intel Xeon).", "search for the step's paths with the learned potential PET-MAD and D3(BJ) (122 atoms): 10,056 s on 16 vCPUs (AMD EPYC).", "starts for a second search with the learned potential PET-MAD and D3(BJ) (122 atoms): 741 s on 8 vCPUs (AMD EPYC).", "searches for saddles and their ends with a learned potential, and not DFT (122 atoms): 176 s on one shared H100.", "first guesses at the step's saddles with the learned potential PET-MAD and D3(BJ) (122 atoms): 292 s on 16 vCPUs (Intel Xeon).", "relaxations with a learned potential, and not DFT (122 atoms): 69 s on one shared H100.", "checks of the proposed structures with the learned potential PET-MAD and D3(BJ) (122 atoms): 22 s on 8 vCPUs (Intel Xeon).", "single points of a molecule or a capped cluster in HSE06-D3(BJ), ωB97M-V, r²SCAN+rVV10, in a triple-zeta basis, in PySCF, 2 runs (3 to 23 atoms): 12 to 256 s each on 8 vCPUs (AMD EPYC, Intel Xeon).", "CCSD(T) of a molecule or a capped cluster in a triple-zeta basis, with MP2 in a quadruple-zeta one, in PySCF, 5 runs (23 to 26 atoms): 849 to 4,063 s each on 16 vCPUs (AMD EPYC).", "CCSD(T) of a molecule or a capped cluster in a triple-zeta basis, with MP2 in a quadruple-zeta one, in PySCF (3 atoms): 6 s on 8 vCPUs (AMD EPYC).", "single points of a molecule or a capped cluster in HSE06-D3(BJ), ωB97M-V, r²SCAN+rVV10, in a triple-zeta basis, in PySCF, 4 runs (26 atoms): 134 to 183 s each on 16 vCPUs (AMD EPYC)."]}